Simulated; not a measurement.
{"formula": "TiO2", "space_group": "P4_2/mnm", "property": "point defect", "of": {"defect": "P on O's site"}, "method": {"name": "HSE06 supercell at one k-point, with the atoms relaxed from where r²SCAN left them after a search in PBEsol, and corrected for its size, with r²SCAN's changes of energy in a larger supercell of 192 atoms", "program": "VASP 6.6.1, with our DFT code for the band gap and the permittivities, and pydefect 0.10.1 for the correction", "known_error": "This sort of defect wasn't checked systematically, but donors' levels deeper than 0.1 eV were 0.3 eV from measured ones on average, and anion vacancies' 0.5 eV; those tests had no larger supercell and no relaxation in the hybrid. This method failed a later check on impurities of many sorts, though it would have passed without the cases in Ge. It missed 11 of 52 measured levels, and we allowed at most a fifth. With each missed one put at a band edge, it was off by 17% of the gap on average, and a guess of mid-gap by 24%. That leaves out 54 more, which it hadn't settled or hadn't been run for. Of the 33 in hosts other than Ge it missed 2, and was off by 9%, against that guess's 24%."}, "notes": ["Charges from +3 to −1 were calculated, in a supercell of 78 atoms whose images lie 9.7 Å apart. There, at one mean-value k-point, away from Γ, VASP relaxed 23 defect structures with PBEsol, and then, with r²SCAN, the best at each charge that the defect held. A relaxation stops, often at its first step in the second functional, once it is predicted to gain under 4 meV more in the first or 8 meV in the second, and that gain is counted. One that runs out of steps may have up to 50 meV left. The size correction (after Kumagai and Oba) uses a static permittivity of over 200.", "In such a compound of Ti, HSE06's gap may be too wide as well as too narrow, and the levels' depths err with it.", "The remaining notes are on the crystal's structure and ground state.", "A real form can lie above another if it is made at high pressure or temperature. DFT can also misrank two forms, as r²SCAN puts rutile above anatase, and hcp Co above bcc.", "The gap in r²SCAN is typically 20 to 30% too narrow, by our tests."], "caution": "Some of these results are doubtful; see the notes after them.", "structure": {"cell": {"a": 4.597, "c": 2.954}, "sites": [["Ti", "2a", 0, 0, 0], ["O", "4f", 0.3046, 0.3046, 0]], "relaxed_in": "r²SCAN", "starting_structure": "a measured one from the Crystallography Open Database"}, "values": {"host_band_gap_eV": 3.4, "stable_charges": null, "transition_levels": [{"charges": "+3/-1", "above_valence_band_eV": null, "below_conduction_band_eV": null}]}, "ground_state": {"method": "r²SCAN", "program": "our DFT code", "energy_above_hull_meV_per_atom": 14, "magnetic_order": "none"}, "notes_on_the_results": {"notes": ["VASP then relaxed the perfect cell and five of the defect's structures in HSE06, on the same lattice. The perfect cell's atoms moved by up to 0.01 Å, which gained 0.03 eV, and the defect's structures were given the same moves beforehand. The valence-band top is the perfect cell's highest level, moved by r²SCAN's step from its k-point to the true top. The gap of 3.40 eV is HSE06's by our DFT code on r²SCAN's structure, plus the 0.02 eV by which relaxing widened it at the cell's k-point.", "With r²SCAN, VASP also relaxed the states that are stable or nearly so in a larger supercell, of 192 atoms whose images lie 13.0 Å apart, and corrected them likewise. That changed their energies by +0.08 eV at +3, +0.19 eV at +2, +0.11 eV at +1, +0.04 eV at 0 and +0.01 eV at −1. HSE06 wasn't run in that cell, and its energies at those charges are given the same changes.", "As the Fermi level rises through the gap, the defect's charge seems to go from +3 to −1. (+3/−1) isn't settled: at a charge of +1, a further electron may well be held like the one before it, but this method can't show by how much. The charge of −1 may not be stable at all, since the state at a charge of +1 may lie lower.", "Counting from the valence-band top, the study from r²SCAN's energies, in HSE06's gap of 3.38 eV on r²SCAN's structure, has (+3/−1) at 2.88 eV.", "At a charge of −1, it has 4 Ti at 2.32 to 2.54 Å and 6 O at 2.62 to 2.75 Å, where O had 3 Ti at 1.94 to 1.99 Å and 5 O at 2.52 to 2.78 Å, and lies 0.6 Å off the site. At a charge of +3, it has 2 O at 1.58 to 1.70 Å, where O had 3 Ti at 1.94 to 1.99 Å (of which 3 Ti are now 2.36 to 3.45 Å away), and lies 1.4 Å off the site, and one Ti atom has moved 1.8 Å away from the defect's site.", "At a charge of +1 it can rearrange, but the best such structure that was found misses being stable by 0.42 eV where it comes nearest: it has 1 O at 1.65 Å, where O had 3 Ti at 1.94 to 1.99 Å (of which 3 Ti are now 2.37 to 2.89 Å away), and lies 1.0 Å off the site.", "The defect's own relaxation in HSE06 gained 0.08 eV at +3, 0.11 eV at +2, 0.06 eV at +1, 0.04 eV at 0 and 0.05 eV at −1.", "These further numbers aren't settled. By HSE06's own states, at +3, +2, +1, 0 and −1, (+3/−1) lies 0.32 eV below the conduction-band bottom, and (+2/+1) lies 0.03 eV inside the conduction band.", "No charge more positive than +3 was calculated, though it may reach one, so a level may be missing. Only the nearest neighbours are listed, so longer bonds may be left out.", "This defect has settled charges or levels only in r²SCAN, so no other functional confirms them. The defect wasn't calculated in DD-RSH-CAM.", "The remaining notes are on the crystal's structure and ground state.", "The crystal lies 14 meV per atom above another structure of this formula, a measured one (COD 7206075) in space group I4_1/amd."]}, "run_times": {"this_property": ["Our DFT code, r²SCAN single point (6 atoms, 144 k-points): 5 s on 4 vCPUs (AMD EPYC).", "Our DFT code, HSE06 single point with band energies (6 atoms, 200 k-points, bands at 3 k-points): 17 s on 16 vCPUs (AMD EPYC).", "Our DFT code, r²SCAN single point with band energies (6 atoms, 490 k-points, bands at 4 k-points): 9 s on 4 vCPUs (Intel Xeon).", "Our DFT code, r²SCAN DFPT Γ-point phonons, permittivity and Born charges with their ground state (6 atoms, 216 k-points, further k-points of its own for the field's response): 23 s on 4 vCPUs (AMD EPYC).", "Our DFT code, r²SCAN DFPT Γ-point phonons with their ground state (6 atoms, 882 k-points): 14 s on 16 vCPUs (AMD EPYC).", "pydefect, finite-size charge corrections, 36 runs: 1 to 6 s each on 4 vCPUs (AMD EPYC), summing to 84 s.", "Its runs, timed or not, include those on the perfect crystal, and the semilocal search for the defect's structures."]}}